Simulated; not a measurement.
{"formula": "C7H5Cl2NS", "space_group": "P2_1/c", "property": "refractive index and optical absorption", "method": {"name": "r²SCAN+rVV10 by independent particles, moved to HSE06's gap, without excitons, local fields, phonons or spin–orbit coupling", "program": "dft", "known_error": "In our tests on three crystals of molecules or rare-gas atoms the refractive index was 6 to 9% too high, partly because their relaxed cells are denser than the measured ones."}, "notes": ["Local fields, which are strong in a molecule or a molecular ion, would lower the index most along its bonds, and can halve the birefringence.", "The onsets rest on HSE06's gap, which is too narrow in such crystals, and leave out excitons, which lower a real edge and so take back much of that error, or reverse it. In our two tests, that gap lay 0.3 and 0.4 eV above the measured edge of absorption.", "The remaining notes are on the crystal's structure and ground state.", "In a crystal of molecules, the gap in r²SCAN+rVV10 was typically 35 to 45% narrower than by G₀W₀ in our tests."], "structure": {"cell": {"a": 7.416, "b": 15.575, "c": 7.862, "beta": 115.65}, "sites": [["C", "4e", 0.0066, 0.0437, 0.2834], ["C", "4e", 0.0473, 0.0397, 0.7809], ["C", "4e", 0.0979, 0.6125, 0.3277], ["C", "4e", 0.2103, 0.0559, 0.9549], ["C", "4e", 0.2539, 0.5987, 0.5045], ["C", "4e", 0.3086, 0.5151, 0.5654], ["C", "4e", 0.3134, 0.1975, 0.9144], ["H", "4e", 0.0546, 0.6773, 0.2765], ["H", "4e", 0.1324, 0.0545, 0.4188], ["H", "4e", 0.29, 0.1744, 0.7753], ["H", "4e", 0.3147, 0.1541, 0.159], ["H", "4e", 0.3328, 0.6517, 0.5954], ["N", "4e", 0.2764, 0.1395, 0.0197], ["S", "4e", 0.3953, 0.2037, 0.4795], ["Cl", "4e", 0.0988, 0.6232, 0.8547], ["Cl", "4e", 0.4965, 0.5036, 0.2157]], "relaxed_in": "r²SCAN+rVV10", "starting_structure": "a measured one from the Crystallography Open Database"}, "values": {"refractive_index_at_long_wavelengths": 1.87, "electronic_permittivity": 3.5, "refractive_index_at_589_nm": 1.94, "refractive_index_at_589_nm_by_polarisation": {"at 25° from a": 1.64, "at 51° from c": 1.98, "along b": 2.16}, "birefringence_at_long_wavelengths": 0.446, "birefringence_at_589_nm": 0.528, "abbe_number": 17, "onset_of_direct_absorption_at_1_per_μm_eV": 3.91, "onset_above_band_gap_eV": 0.13, "onset_of_direct_absorption_at_10_per_μm_eV": 4.13, "direct_absorption_at_589_nm_per_μm": 0, "efficiency_of_an_ideal_solar_cell_0.5_μm_thick_by_direct_absorption_percent": 0.1}, "ground_state": {"method": "r²SCAN+rVV10", "program": "dft", "energy_above_hull_meV_per_atom": 305, "magnetic_order": "none"}, "notes_on_the_results": {"notes": ["Every transition is moved up by 0.87 eV, which makes the least direct gap 3.82 eV, as in HSE06. The band gap in HSE06 is 3.79 eV, and without phonons nothing is absorbed between the two.", "The transition across r²SCAN+rVV10's least direct gap, at Γ, is forbidden or nearly so: its Kane energy 2|p|²/m is under 0.01 eV. The first transition at that point whose mean Kane energy is 1 eV or more lies 0.42 eV higher.", "Some polarisation reaches 1 per μm at 3.90 eV, and at 4.07 eV all of them do, a spread of 0.17 eV. The first polarisation lies along b and the last at 32° from a, 90° apart.", "Up to 11 eV, the mean ε₂, smoothed by 0.1 eV, has peaks of 4.8 at 4.3 eV, 3.7 at 4.7 eV and 3.9 at 5.7 eV.", "The remaining notes are on the crystal's structure and ground state.", "Its volume ends 6% smaller than in the measured structure from which it began. The calculation leaves out thermal and zero-point expansion."]}, "run_times": {"this_property": ["HSE06 single point with band energies (64 atoms, 12 k-points, bands at 7 k-points): 79 s on 32 vCPUs (Intel Xeon).", "r²SCAN+rVV10 single point with independent-particle optics (64 atoms, 24 k-points, 12-point k-mesh for the optics, 296 bands, k·p interpolation between the k-points): 72 s on 16 vCPUs (Intel Xeon).", "r²SCAN+rVV10 single point with independent-particle optics (64 atoms, 24 k-points, 1 k-point for the optics, 97 empty bands): 58 s on 16 vCPUs (Intel Xeon).", "Together these used 77 vCPU-minutes."]}}